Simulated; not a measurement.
{"formula": "BiAsS3", "space_group": "Pnma", "property": "electronic permittivity and Born charges", "method": {"name": "HSE06 perturbation theory, with the ions held, on the structure from r²SCAN+rVV10", "program": "dft", "known_error": "In our tests of HSE06 on 19 crystals without moments, the electronic permittivity was typically 2% from the measured one, and at worst 35% too low."}, "notes": ["Those differ slightly, which adds to the error of any difference between the runs, and can by itself fail a check.", "The structure's stability wasn't tested in HSE06.", "The values leave out spin–orbit coupling.", "The remaining notes are on the crystal's structure and ground state.", "With spin–orbit coupling a gap in r²SCAN+rVV10 is usually too narrow, so it needn't be nearer the real one than the gap without."], "caution": "Some of these results are doubtful; see the notes after them.", "values": {"electronic_permittivity": null, "refractive_index": null, "principal_refractive_indices": null, "birefringence": null, "reflectance_below_the_gap": null, "electronic_polarisability_Å3_per_formula_unit": null, "electronic_permittivity_tensor": null, "born_charges_e": null}, "structure": {"cell": {"a": 9.406, "b": 3.783, "c": 13.197}, "sites": [["Bi", "4c", 0.0041, 0.25, 0.1391], ["As", "4c", 0.1549, 0.25, 0.5696], ["S", "4c", 0.1611, 0.25, 0.973], ["S", "4c", 0.3028, 0.25, 0.7099], ["S", "4c", 0.4859, 0.25, 0.1263]], "relaxed_in": "r²SCAN+rVV10", "starting_structure": "a calculated one from the Alexandria database"}, "ground_state": {"method": "r²SCAN+rVV10", "program": "dft", "energy_above_hull_meV_per_atom": 49, "magnetic_order": "none"}, "notes_on_the_results": {"notes": ["The numbers that follow are only as calculated, and are too unsure to count as results. The response to a field didn't converge with the k-points of our usual mesh, and no finer one was run.", "Electronic permittivity ε∞, with the ions held: 10.11 along a, 13.69 along b and 8.97 along c, with a mean of 10.93. Well below the gap and above the vibrations, the mean gives a refractive index of 3.305, and the birefringence is 0.704.", "Born charges in e, as means over directions: Bi +4.96 (principal values +3.75, +5.43 and +5.70), As +4.22 (principal values +1.63, +4.38 and +6.64), S1 −3.34 (principal values −4.29, −3.87 and −1.86), S2 −2.64 (principal values −3.39, −2.84 and −1.69), S3 −3.19 (principal values −5.20, −2.45 and −1.92).", "Where the gap without exact exchange is narrow or closed, as it is here, HSE06's electronic permittivity can be far off.", "The remaining notes are on the crystal's structure and ground state.", "Spin–orbit coupling narrows the gap in r²SCAN+rVV10 little, if at all. In our tests on such compounds of Pb, Bi or Po, that gap was typically 20 to 30% narrower than HSE06's, which may itself be too wide."]}, "run_times": {"this_property": ["HSE06 single point (20 atoms, 20 k-points): 30 s on 16 vCPUs (AMD EPYC).", "HSE06 DFPT permittivity and Born charges with their ground state (20 atoms, 20 k-points): 27 min on 32 vCPUs (AMD EPYC).", "r²SCAN DFPT permittivity and Born charges with their ground state (20 atoms, 20 k-points): 2.0 min on 16 vCPUs (AMD EPYC).", "r²SCAN DFPT permittivity and Born charges with their ground state (20 atoms, 48 k-points, 240-point k-mesh for the density and further k-points of its own for the field's response): 2.5 min on 16 vCPUs (AMD EPYC).", "Together these used 16 vCPU-hours."]}}